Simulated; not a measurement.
{"formula": "N2S3O", "space_group": "Cc", "property": "band gap", "method": {"name": "HSE06, without phonons or spin–orbit coupling, but for the values that name the coupling", "program": "dft", "known_error": ""}, "notes": ["HSE06's band edges were sought on its k-mesh, at points where the ground state's bands lie at or near their edges, and where its own levels pointed to a narrower gap. So a place that symmetry doesn't fix is usually taken from those bands, and is only rough.", "Coordinates of k are in the reciprocal axes of the conventional cell."], "values": {"band_gap_eV": 3.04, "gap_type": "indirect", "valence_top_at": "zone-boundary point k = (0, 1, 0)", "conduction_bottom_at": "Γ", "least_direct_gap_eV": 3.15, "least_direct_gap_at": "near k = (0, 0.64, 0)", "band_gap_with_spin_orbit_eV": 3.04}, "structure": {"cell": {"a": 7.597, "b": 9.022, "c": 7.106, "beta": 116.94}, "sites": [["N", "4a", 0, 0.1117, 0], ["N", "4a", 0.2435, 0.2828, 0.951], ["S", "4a", 0.1346, 0.4166, 0.014], ["S", "4a", 0.1475, 0.1223, 0.9026], ["S", "4a", 0.4761, 0.2468, 0.6272], ["O", "4a", 0.4749, 0.0199, 0.3193]], "relaxed_in": "r²SCAN+rVV10", "starting_structure": "a measured one from the Crystallography Open Database"}, "ground_state": {"method": "r²SCAN+rVV10", "program": "dft", "energy_above_hull_meV_per_atom": 386, "band_gap_eV": 2.33, "magnetic_order": "none"}, "notes_on_the_results": {"notes": ["Spin–orbit coupling doesn't change the gap in r²SCAN on this structure, and so is taken not to change HSE06's."]}, "run_times": {"this_property": ["HSE06 single point with band energies (12 atoms, 45 k-points, bands at 6 k-points): 17 s on 16 vCPUs (AMD EPYC).", "r²SCAN single point, 2 runs (12 atoms): 5 s (45 k-points) and 19 s (180 k-points) on 4 vCPUs.", "r²SCAN single point with band energies, 2 runs (12 atoms, 45 k-points): 14 s (bands at 29 k-points) and 22 s (bands at 116 k-points) on 4 vCPUs (Intel Xeon 6975P-C).", "r²SCAN+SOC single point with band energies (12 atoms, 45 k-points, with a search for the band edges over many further k-points): 57 s on 16 vCPUs (Intel Xeon).", "Together these used 24 vCPU-minutes.", "Of these, the runs added for a study of the band edges with spin–orbit coupling (methods run: r²SCAN, r²SCAN+SOC) used 19 vCPU-minutes.", "A calculation may also rest on runs that weren't added for it."]}}